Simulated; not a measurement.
{"fragment": "Ti(N(CH3)2)2Cp", "formula": "TiC9H17N2", "abbreviations": {"Cp": "cyclopentadienyl, C5H5"}, "face": "Al₃Ti(110)", "about": "Part of a network of reactions for the thermal atomic layer deposition of Al3Ti on itself. The slab was cut from the crystal at rev-vdW-DF2's lattice (a = 3.833, c = 8.610 Å), and is 8.1 Å thick, with its lowest 57% of atoms held and Al outermost. In rev-vdW-DF2 it had the lowest surface energy of 23 endings of 9 low-index faces that aren't polar, each in its smallest cell, at chemical potentials midway between those of the film's equilibria with its two neighbouring solids. In rev-vdW-DF2's tests of this slab with Cl, CO and an adatom, a finer k-mesh than the energies' moved an energy of adsorption by up to 0.03 eV (1.9%), a wider cell (where the site was the same) by 0.007 eV (0.5%), and more held layers by 0.07 eV (4.5%), where the percentages are of those energies' mean size.", "method": "Plane-wave PAW DFT. rev-vdW-DF2 made the structures and vibrations, from starts that learned potentials proposed, and r²SCAN+rVV10, optB88-vdW and RPBE are single points on those structures. optB88-vdW is close kin to rev-vdW-DF2, so their agreement shows little, and RPBE has no dispersion, so it binds large fragments too weakly. A star marks what is adsorbed. Each fragment is alone in its cell on a clean face, where a film that grows is crowded and rough. Energies are electronic, with no zero-point energy unless they say so. The slab is Al88Ti24, with its lowest 64 atoms held, in a cell of 1.87 nm² by 25 Å, with a dipole correction. Its k-mesh is 2×2 shifted for structures and 2×2 shifted for energies, which are extrapolated from a Gaussian smearing of 0.2 eV. Each energy had a search for lower electronic states. rev-vdW-DF2's also tested for a magnet, and the other methods have spin only where it found one. Free molecules and solids were relaxed in rev-vdW-DF2 too, in cells and meshes of their own, and each method has one cutoff for them and the slab. Atoms count as bonded within 1.22 times the sum of their covalent radii plus 0.1 Å, and hollows of different stacking aren't told apart. Wavenumbers are with the slab held still, so by the reduced mass the stretch of a bond to one of its atoms is too low, by up to about half where that atom is much the lighter.", "search": "The learned potential PET-MAD relaxed 112 starts, which were made by docking it at random sites. It then tried 96 changes to the lowest. Another learned potential relaxed 144 more starts. DFT relaxed 3 of the proposed structures.", "known_errors": ["Against 9 binding energies of H, O and small molecules on Ru, Rh and Ir, derived from measurements, the mean absolute error was 0.33 eV (29% of the mean size) in rev-vdW-DF2, 0.49 (43%) in r²SCAN+rVV10, 0.33 (29%) in optB88-vdW and 0.29 (25%) in RPBE. In rev-vdW-DF2, all of them were too strong. RPBE's error is mostly that of NH₃ and two alkanes, which it binds too weakly or not at all. In rev-vdW-DF2, 7 differences between them of over 0.2 eV (0.61 on average) were 25% off, and 100% had the right sign. So rev-vdW-DF2 missed our pass mark (0.2 eV and 25%, with differences under 50% off and 85% right in sign). Trends between faces are barely tested. No measured case had a halogen, a precursor or a large ligand, or was on Mo or a compound.", "In all 26 whole reactions that were checked against tabulated enthalpies (of metal halides, carbonyls and RuO₄), all four methods put the way from the gaseous precursor to the film too far uphill, by a mean 1.6 to 1.9 eV a molecule (47% to 57% of the mean size). Their spread doesn't show this error, and how it's shared among the steps is unknown.", "A random 75 early fragments were searched again, about three times as hard and from another seed. In rev-vdW-DF2 that found a state over 0.1 eV lower (3% of a mean formation energy) in 6 of them, by at most 0.8 eV. The larger ones among them had had about 50 to 65 starts on PET-MAD, where later ones have 112."], "first_starts_that_became_something_else_on_PET-MAD": {"Ti(cyclo[CCHCHCHCH])(N(CH3)2)2* + H*": 1, "Ti(N(CH3)2)(Cp)* + N(CH3)2*": 1}, "formation_energy_eV": {"reaction": "Ti(solid) + 9 CH4(g) + 2 NH3(g) → Ti(N(CH3)2)2(Cp)* + 12.5 H2(g)", "rev-vdW-DF2": 5.96, "r²SCAN+rVV10": 6.85, "optB88-vdW": 5.7, "RPBE": 9.55, "range": "3.85 eV, 55% of their mean size (1.15 eV without RPBE)", "signs": "agree"}, "in_rev-vdW-DF2": {"bonded": "Ti to 4 Al and 1 Ti; N to 1 Al (×2)", "bonds_to_the_slab_Å": {"Ti1–Al(s)": [3.02, 3.02, 3.15, 3.15], "Ti1–Ti(s)": [3.07], "N6–Al(s)": [1.97], "N15–Al(s)": [1.97]}, "own_bonds_Å": {"Ti1–N6": 2.28, "C2–N6": 1.48, "N6–C7": 1.47, "Ti1–N15": 2.28, "C11–N15": 1.48, "N15–C16": 1.47, "Ti1–C20": 2.4, "Ti1–C22": 2.4, "C20–C22": 1.42, "Ti1–C24": 2.41, "C22–C24": 1.42, "Ti1–C26": 2.41, "C24–C26": 1.41, "Ti1–C28": 2.4, "C20–C28": 1.42, "C26–C28": 1.42}, "bader_charge_e": -0.66, "bader_charges_e": {"Ti1": 1.41, "C2": 0.29, "N6": -1.34, "C7": 0.3, "C11": 0.29, "N15": -1.34, "C16": 0.3, "C20": -0.16, "C22": -0.16, "C24": -0.12, "C26": -0.12, "C28": -0.16}, "work_function_eV": {"clean": 4.31, "with_it": 3.63}, "d_band_centre_of_the_bonded_atoms_when_clean_eV": 1.23, "moment_of_the_cell_μB": 0.36, "largest_move_of_a_slab_atom_Å": 0.18, "poses_and_their_eV_above_it_on_the_structures_mesh": [["Ti to 4 Al and 1 Ti; N to 1 Al (×2)", 0.0], ["Ti to 5 Al; N to 1 Al (×2)", 0.27], ["Ti to 4 Al and 1 Ti; N to 1 Al (×2)", 0.35]], "structure_Å": "Ti1 0.00 0.00 1.84; C2 2.49 2.00 2.67; H3 3.56 2.22 2.50; H4 1.91 2.79 2.17; H5 2.31 2.06 3.75; N6 2.16 0.66 2.12; C7 3.02 -0.30 2.83; H8 4.06 0.07 2.87; H9 2.67 -0.45 3.88; H10 3.04 -1.27 2.32; C11 -1.42 -2.86 2.66; H12 -2.31 -2.46 2.15; H13 -1.41 -3.95 2.49; H14 -1.53 -2.70 3.74; N15 -0.18 -2.26 2.12; C16 0.93 -2.89 2.85; H17 1.89 -2.71 2.36; H18 0.79 -3.99 2.89; H19 0.99 -2.53 3.89; C20 -1.79 1.44 2.54; H21 -2.42 1.95 1.81; C22 -0.60 1.95 3.11; H23 -0.17 2.93 2.90; C24 -0.11 0.99 4.04; H25 0.78 1.07 4.65; C26 -0.99 -0.11 4.03; H27 -0.89 -1.00 4.65; C28 -2.04 0.16 3.11; H29 -2.90 -0.47 2.90; Ti(s) -0.02 0.02 -1.23; Al(s) 2.39 0.77 0.17; Al(s) -2.40 -0.77 -0.05; Al(s) 0.21 2.51 -0.05; Al(s) -0.21 -2.50 0.17"}, "doubts": ["Some of these results are doubtful; see the notes after them."], "notes_on_the_results": {"doubts": ["It has a moment in r²SCAN+rVV10 that differs from rev-vdW-DF2's by over 2 μB, so that energy may include the slab's own magnetism."]}, "run_times": ["a search for a fragment's poses with the learned potential PET-MAD (141 atoms): 1,133 s on 16 vCPUs (AMD EPYC).", "relaxations with a learned potential, and not DFT (141 atoms): 37 s on one shared H100.", "rev-vdW-DF2 relaxation of a slab, 4 runs (112 to 141 atoms): 39 to 428 s each on 16 vCPUs (AMD EPYC, Intel Xeon).", "rev-vdW-DF2 single point on a slab, with a search for lower electronic states, 3 runs (112 to 141 atoms): 31 to 257 s each on 16 vCPUs (AMD EPYC, Intel Xeon).", "r²SCAN+rVV10 single point on a slab, with a search for lower electronic states, 2 runs (112 to 141 atoms): 267 to 2,928 s each on 16 vCPUs (Intel Xeon).", "optB88-vdW single point on a slab, with a search for lower electronic states, 2 runs (112 to 141 atoms): 34 to 155 s each on 16 vCPUs (AMD EPYC).", "RPBE single point on a slab, with a search for lower electronic states, 2 runs (112 to 141 atoms): 22 to 180 s each on 16 vCPUs (AMD EPYC, Intel Xeon).", "rev-vdW-DF2 force constants of an adsorbate by finite differences in the DFT code, 5 runs (141 atoms): 1,005 to 3,568 s each on 16 vCPUs (AMD EPYC, Intel Xeon)."]}